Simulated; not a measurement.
{"formula": "ZnGa2S4", "space_group": "I-42m", "property": "spin–orbit splittings at the band edges", "method": {"name": "r²SCAN with spin–orbit coupling", "program": "dft", "known_error": "In our tests on 11 semiconductors with no atom heavier than tellurium, r²SCAN's split-off energies were typically 5% under the measured ones (in Carrier and Wei, arXiv:cond-mat/0403409), while its gaps are usually too narrow, and its spin splittings have had only one test against measurement (Sakano et al., arXiv:1205.3005)."}, "notes": ["The bands, and so the gap, were made self-consistent with spin–orbit coupling, with no atom moved.", "The remaining notes are on the crystal's structure and ground state.", "The gap in r²SCAN is typically 20 to 30% too narrow, by our tests."], "caution": "The crystal's structure or ground state is in some doubt; see the notes after the results.", "structure": {"cell": {"a": 5.192, "c": 10.801}, "sites": [["Zn", "2a", 0, 0, 0], ["Ga", "4d", 0, 0.5, 0.25], ["S", "8i", 0.2392, 0.2392, 0.377]], "relaxed_in": "r²SCAN", "starting_structure": "a calculated one from the Alexandria database"}, "values": {"r²SCAN_gap_without_the_coupling_eV": 2.49, "r²SCAN_gap_with_the_coupling_eV": 2.46, "valence_top_at": "Γ", "conduction_bottom_at": "Γ", "valence_spin_splitting_meV": 0, "valence_spin_splitting_coefficient_α_eV_Å": "under 0.05", "conduction_spin_splitting_meV": 0, "conduction_spin_splitting_coefficient_α_eV_Å": "under 0.05"}, "ground_state": {"method": "r²SCAN", "program": "dft", "energy_above_hull_meV_per_atom": 9, "magnetic_order": "none"}, "notes_on_the_results": {"notes": ["Without the coupling, the valence edge at Γ has three levels within 244 meV. With it, the second pair of levels there lies 40 meV lower than the first, and the third 271 meV lower. The closest fit to one threefold level has a split-off energy of 68 meV. That doesn't count as a value, since unrelated levels can fit an energy so far under their spread by chance.", "Without the coupling, the conduction edge isn't a threefold level that lies clear of the other bands, so it gets no split-off energy.", "Spins at the valence edge: the band's two branches lie within 1 meV of each other. Near Γ they have no splitting that is linear in k, or one with a coefficient under 0.05 eV Å. The fit gives about 0.006, which is too small to be resolved here.", "Spins at the conduction edge: the band's two branches lie within 1 meV of each other. Near Γ they have no splitting that is linear in k, or one with a coefficient under 0.05 eV Å. The fit gives about 0.016, which is too small to be resolved here.", "The remaining notes are on the crystal's structure and ground state.", "The crystal lies 9 meV per atom above another structure of this formula, one from the Materials Project in space group I-4."]}, "run_times": {"this_property": ["r²SCAN+SOC single point with band energies (7 atoms, 75 k-points, with a search for the band edges over many further k-points): 13 s on 16 vCPUs (AMD EPYC)."]}}